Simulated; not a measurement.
{"formula": "Ag2GeF6", "space_group": "P2_1/c", "property": "electric field gradients and quadrupole couplings", "method": {"name": "r²SCAN", "program": "dft", "known_error": "In our tests on 74 crystals, 83 quadrupole couplings of various elements lay typically 10% from the measured ones, and within 25% four times in five, though small ones can be far off."}, "notes": ["The gradients are for atoms at rest. Vzz is the tensor's principal value of largest size. A coupling is the size of eQVzz/h, for the isotope's tabulated quadrupole moment Q (Stone, IAEA, INDC(NDS)-0833, 2021). A site's number counts its element's sites in the structure's order.", "The remaining notes are on the crystal's structure and ground state.", "r²SCAN puts Cu's and Ag's filled d levels too high, so such a compound's gap is typically 1 to 2 eV too narrow, and can close."], "caution": "Some of these results are doubtful; see the notes after them.", "values": {"sites": {"Ag": {"Vzz_1e21_V_per_m2": 3.02, "asymmetry": 0.92}, "Ge": {"Vzz_1e21_V_per_m2": 1.41, "asymmetry": 0.22, "Vzz_axis": "towards a neighbouring F", "isotope": "73Ge", "quadrupole_coupling_size_MHz": 6.67, "highest_NQR_line_MHz": 1.11}, "F1": {"Vzz_1e21_V_per_m2": 13.8, "asymmetry": 0.34}, "F2": {"Vzz_1e21_V_per_m2": 14.4, "asymmetry": 0.26}, "F3": {"Vzz_1e21_V_per_m2": 10.9, "asymmetry": 0.13}}}, "structure": {"cell": {"a": 5.421, "b": 7.122, "c": 7.275, "beta": 121.33}, "sites": [["Ag", "4e", 0.2906, 0.061, 0.6703], ["Ge", "2a", 0, 0, 0], ["F", "4e", 0.2015, 0.716, 0.5627], ["F", "4e", 0.1409, 0.0374, 0.2821], ["F", "4e", 0.308, 0.1254, 1.0257]], "relaxed_in": "r²SCAN", "starting_structure": "a calculated one from the Alexandria database"}, "ground_state": {"method": "r²SCAN", "program": "dft", "energy_above_hull_meV_per_atom": 0, "magnetic_order": "none"}, "notes_on_the_results": {"notes": ["By Löwdin's projections, Ge's p orbital along the axis of Vzz holds 0.47 electrons, and the two across it 0.47 each on average. These counts move charge from anions to cations, so they compare only between sites with like neighbours, and to about 0.03 electron. In our tests an imbalance of under 0.2 electron followed the gradient poorly.", "Where the asymmetry is near 1, Vzz's sign and axis say little.", "The remaining notes are on the crystal's structure and ground state.", "The crystal's relaxation moved far from the starting structure."]}, "run_times": {"this_property": ["r²SCAN single point with electric field gradients (18 atoms, 160 k-points): 8 s on 16 vCPUs (AMD EPYC).", "r²SCAN single point (18 atoms, 160 k-points): 11 s on 16 vCPUs (AMD EPYC).", "Together these used 5.1 vCPU-minutes."]}}